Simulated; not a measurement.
{"material": "amorphous SiO₂/largely crystalline HfO₂ with an oxide layer of 75% Pa and 25% V", "family": "dipole layers between amorphous silica and largely crystalline hafnia", "design": {"dopant": "V", "codopant": "Pa", "share": 75}, "added_cations_1e14_per_cm2": {"Pa": 5.44, "V": 1.81}, "method": "Learned potentials made this structure. NEP89 quenched the two films, and PET-MAD relaxed them, and then, with every mass set to 25 u, melted the middle of the stack at 5000 K, held it at 3200 K for 4.5 ps, cooled it to 1400 K in 9 ps and then to 100 K, and relaxed it. r²SCAN at 500 eV (PAW, Γ point, dipole correction) then relaxed it for up to 12 steps, towards 0.12 eV/Å. Atoms tagged 0 stayed where the potentials put them, and those tagged 2 moved as one body. The undoped stacks' and crystalline oxides' values were calculated beforehand in the DFT code, with the same PAW files. A threshold shift is the vacuum step of a blank, which is the same stack with a layer of HfO₂, less this stack's.", "check_against_measurements": "This method missed its check: for six elements, differences between mean shifts were 0.32 V off, where 0.25 was allowed and predicting no change gives 0.44. That supports a large change's direction, and not its size. The other quantities are unchecked. No measured shift was compared for Pa. No measured shift was compared for V.", "limits": "There is no silicon channel, gate metal or fixed charge, and the layer was put at the interface by hand. The potentials have no explicit long-range electrostatics. PET-MAD's energies favour large dipoles more than r²SCAN's do, so it probably exaggerates differences between layers. The slab's free faces can set its gap. The melt's height is fixed by an assumed volume for each oxide, which the added thickness mostly repeats.", "note": "This is one small glass. Its step scatters from glass to glass by 0.6 to 1.2 V, depending on the layer, so only the mean of many is a prediction. A state's shares are as the DFT code divides it among the atoms, and another division would give other shares.", "zero_of_the_shifts": "The blank only adds HfO₂ to HfO₂, which should shift nothing, yet its vacuum step lies 0.26 ± 0.05 V from that of the stack with no layer, for an unknown cause. So the zero of these shifts is unsure by about that much, and those from the blank were mostly more negative than the measured ones.", "threshold_shift_of_all_cells_V": {"mean": -0.267, "standard_error": 0.06, "cells": 127, "mean_from_the_stack_with_no_layer": -0.001}, "r2SCAN": {"vacuum_step_hafnia_less_silica_eV": -2.178, "slab_gap_eV": 1.556, "highest_filled_state_shares": {"O": 0.78, "Si": 0.02, "Hf": 0.0, "V": 0.0, "Pa": 0.21}, "lowest_empty_state_shares": {"O": 0.11, "Si": 0.0, "Hf": 0.01, "V": 0.01, "Pa": 0.87}, "threshold_shift_V": 0.585, "largest_force_left_eV_per_angstrom": 0.176, "dopants": {"Pa": {"effective_coordination_number": 5.57, "oxygen_bond_angstrom": 2.196, "share_of_its_oxygens_on_Si": 0.25, "share_of_its_oxygens_on_Hf": 0.69}, "V": {"effective_coordination_number": 3.91, "oxygen_bond_angstrom": 1.706, "share_of_its_oxygens_on_Si": 0.0, "share_of_its_oxygens_on_Hf": 0.62}}, "Si_O_Si_bridges": 42, "oxygens_on_one_Si": 12, "O_O_bonds": 0}, "structure_from_the_learned_potentials": {"cell_angstrom": [10.5, 10.5, 30.0], "elements": "O O O Si O O Si O O Si Si Si O O Si Si O Si O Si O Si Si Si O O Si O Si O O O Si Si O O Si O O Si O O Si O O O O O O O O O O Si O Si Si O O Si O O O O O O O O Si O O O O O O O Hf Hf Hf Hf Hf Hf O Hf O Hf O O O O Hf O Hf O O O Hf O O Hf O O O O O O Hf Hf O O O O Hf Hf O O O O O O O O O O Hf O O O O O Hf Hf Hf Hf O Hf O Hf O O O O O Hf O V Pa Pa O Pa O O Pa O O O O O Pa V O O O O O O O O Pa O O O", "tags": "1001000010000011101111011111001000101000010000101111001100011000011101012112222121111112122211222211221111112121212121112122212122112222121212211111111111111111111111111111", "positions_angstrom": [[0.286, 10.254, 12.324], [1.394, 6.51, 7.504], [8.62, 4.161, 5.246], [0.696, 6.571, 11.044], [8.257, 10.079, 8.786], [5.277, 7.773, 5.718], [3.845, 8.242, 6.286], [9.301, 0.424, 6.685], [5.118, 8.415, 10.132], [4.896, 7.31, 8.997], [1.675, 0.043, 8.872], [8.517, 4.153, 8.374], [9.757, 8.275, 7.418], [2.667, 0.768, 7.835], [7.648, 0.858, 9.827], [7.994, 3.363, 11.142], [6.426, 3.536, 11.485], [6.628, 7.547, 6.572], [4.564, 5.962, 9.844], [1.812, 0.158, 11.99], [4.352, 2.473, 10.213], [7.543, 6.284, 14.039], [4.367, 3.67, 6.289], [3.958, 8.513, 13.179], [8.098, 7.513, 10.39], [0.154, 5.211, 11.717], [9.859, 4.81, 13.053], [0.44, 7.731, 12.12], [2.022, 5.938, 6.121], [6.277, 7.185, 8.139], [6.818, 0.014, 10.896], [3.202, 4.806, 6.155], [3.911, 0.792, 6.824], [8.727, 9.536, 7.336], [6.703, 2.084, 9.234], [3.847, 7.892, 7.89], [10.159, 8.885, 12.94], [3.892, 2.138, 5.866], [4.679, 3.568, 7.878], [0.535, 7.675, 8.224], [0.061, 2.708, 6.415], [8.729, 3.802, 12.522], [7.195, 4.681, 5.917], [7.486, 8.92, 6.504], [1.434, 8.998, 8.468], [0.747, 5.16, 5.404], [0.125, 8.698, 14.532], [3.81, 9.864, 6.044], [0.088, 7.006, 9.621], [8.539, 1.845, 10.833], [5.293, 9.466, 13.059], [2.0, 1.609, 12.687], [7.202, 4.192, 7.455], [10.064, 4.243, 6.066], [0.896, 0.622, 15.469], [3.747, 5.936, 11.263], [5.148, 2.332, 8.807], [7.341, 6.294, 5.856], [0.371, 0.977, 8.671], [4.882, 3.11, 11.644], [2.152, 0.13, 10.416], [2.702, 7.331, 5.532], [9.688, 4.899, 7.517], [8.979, 2.593, 8.491], [5.714, 4.137, 5.439], [2.247, 6.25, 10.798], [4.0, 4.477, 11.921], [8.313, 4.466, 9.942], [9.943, 1.676, 7.539], [4.037, 7.145, 12.344], [5.21, 1.019, 7.82], [2.716, 9.534, 12.814], [9.946, 0.844, 24.754], [5.004, 1.711, 17.593], [2.061, 3.009, 16.002], [1.196, 3.238, 22.738], [2.949, 4.655, 23.219], [1.196, 1.992, 24.326], [8.202, 7.237, 24.329], [1.144, 2.248, 14.326], [6.448, 4.656, 23.218], [5.354, 5.776, 19.192], [9.567, 9.452, 18.434], [5.437, 8.566, 16.912], [1.563, 3.547, 18.389], [4.792, 8.638, 20.616], [2.887, 2.062, 19.973], [8.208, 8.486, 22.746], [9.145, 6.086, 13.761], [1.198, 5.765, 22.938], [9.949, 9.901, 23.232], [1.2, 8.487, 22.745], [8.346, 5.077, 20.192], [3.101, 9.824, 21.054], [9.952, 8.533, 24.708], [2.948, 8.535, 24.702], [8.198, 1.99, 24.324], [2.946, 3.288, 24.694], [9.365, 6.343, 16.8], [1.129, 3.757, 20.32], [9.947, 3.286, 24.699], [4.697, 0.517, 22.935], [0.268, 1.872, 20.318], [9.202, 2.991, 16.361], [4.361, 4.052, 18.84], [7.222, 5.12, 18.523], [2.161, 7.258, 18.256], [3.011, 2.346, 17.686], [4.7, 5.769, 22.93], [10.12, 4.888, 21.233], [6.445, 3.286, 24.69], [9.104, 6.998, 20.219], [2.946, 9.903, 23.228], [5.337, 0.702, 14.211], [2.953, 6.092, 24.747], [7.409, 8.155, 17.692], [8.2, 0.513, 22.939], [9.97, 9.644, 21.074], [3.584, 0.732, 15.17], [0.339, 4.158, 14.205], [2.947, 0.847, 24.75], [3.748, 8.239, 14.776], [1.195, 0.515, 22.941], [4.695, 3.243, 22.735], [6.447, 9.904, 23.227], [6.295, 4.576, 20.886], [6.449, 6.093, 24.746], [5.393, 6.48, 17.25], [8.203, 3.238, 22.737], [8.2, 5.766, 22.935], [7.335, 5.999, 16.729], [4.454, 3.158, 20.645], [4.696, 1.993, 24.32], [4.701, 7.239, 24.325], [9.948, 6.091, 24.751], [9.949, 4.652, 23.223], [6.331, 7.31, 20.194], [1.199, 7.238, 24.33], [7.12, 5.047, 15.052], [6.45, 8.535, 24.699], [5.682, 1.61, 20.246], [4.699, 8.491, 22.743], [6.445, 0.846, 24.748], [0.473, 7.131, 20.982], [5.928, 9.981, 15.777], [5.882, 0.831, 18.764], [9.283, 8.631, 16.321], [2.236, 9.628, 15.686], [7.515, 0.625, 18.621], [8.142, 9.072, 19.822], [0.91, 8.403, 16.998], [1.347, 5.94, 19.705], [1.288, 0.189, 19.981], [9.666, 4.278, 18.908], [8.709, 0.135, 15.992], [5.263, 9.622, 18.768], [6.481, 9.728, 21.097], [6.974, 1.838, 14.744], [0.2, 4.475, 16.876], [8.572, 1.714, 15.288], [2.124, 0.578, 17.945], [8.573, 8.943, 12.934], [1.698, 5.832, 16.927], [7.464, 7.507, 15.221], [4.784, 2.051, 12.855], [3.835, 7.138, 19.566], [3.442, 8.564, 17.306], [1.295, 8.427, 19.693], [6.895, 8.424, 11.476], [6.657, 6.566, 12.781], [9.637, 1.764, 14.015], [2.914, 4.429, 21.166]]}, "structure_after_r2SCAN": {"cell_angstrom": [10.5, 10.5, 30.0], "elements": "O O O Si O O Si O O Si Si Si O O Si Si O Si O Si O Si Si Si O O Si O Si O O O Si Si O O Si O O Si O O Si O O O O O O O O O O Si O Si Si O O Si O O O O O O O O Si O O O O O O O Hf Hf Hf Hf Hf Hf O Hf O Hf O O O O Hf O Hf O O O Hf O O Hf O O O O O O Hf Hf O O O O Hf Hf O O O O O O O O O O Hf O O O O O Hf Hf Hf Hf O Hf O Hf O O O O O Hf O V Pa Pa O Pa O O Pa O O O O O Pa V O O O O O O O O Pa O O O", "tags": "1001000010000011101111011111001000101000010000101111001100011000011101012112222121111112122211222211221111112121212121112122212122112222121212211111111111111111111111111111", "positions_angstrom": [[0.124, 10.102, 12.211], [1.394, 6.51, 7.504], [8.62, 4.161, 5.246], [0.589, 6.46, 11.0], [8.257, 10.079, 8.786], [5.277, 7.773, 5.718], [3.845, 8.242, 6.286], [9.301, 0.424, 6.685], [5.175, 8.385, 10.149], [4.896, 7.31, 8.997], [1.675, 0.043, 8.872], [8.517, 4.153, 8.374], [9.757, 8.275, 7.418], [2.667, 0.768, 7.835], [7.648, 0.825, 9.809], [7.872, 3.29, 11.08], [6.314, 3.405, 11.482], [6.628, 7.547, 6.572], [4.47, 5.969, 9.811], [1.656, 0.064, 11.948], [4.284, 2.418, 10.183], [7.157, 6.057, 13.811], [4.367, 3.67, 6.289], [3.824, 8.489, 13.12], [8.353, 7.861, 10.668], [-0.078, 5.155, 11.671], [9.597, 4.797, 12.993], [0.392, 7.598, 12.116], [2.022, 5.938, 6.121], [6.277, 7.185, 8.139], [6.814, 0.007, 10.905], [3.202, 4.806, 6.155], [3.911, 0.792, 6.824], [8.727, 9.536, 7.336], [6.697, 2.074, 9.252], [3.847, 7.892, 7.89], [10.086, 8.733, 12.919], [3.892, 2.138, 5.866], [4.679, 3.568, 7.878], [0.535, 7.675, 8.224], [0.061, 2.708, 6.415], [8.516, 3.742, 12.503], [7.195, 4.681, 5.917], [7.486, 8.92, 6.504], [1.434, 8.998, 8.468], [0.747, 5.16, 5.404], [0.195, 8.519, 14.456], [3.81, 9.864, 6.044], [0.057, 6.962, 9.583], [8.543, 1.816, 10.804], [5.113, 9.497, 13.006], [1.769, 1.555, 12.563], [7.202, 4.192, 7.455], [10.064, 4.243, 6.066], [0.692, 0.491, 15.2], [3.653, 5.879, 11.216], [5.148, 2.332, 8.807], [7.341, 6.294, 5.856], [0.371, 0.977, 8.671], [4.762, 3.042, 11.632], [2.136, 0.031, 10.425], [2.702, 7.331, 5.532], [9.688, 4.899, 7.517], [8.979, 2.593, 8.491], [5.714, 4.137, 5.439], [2.118, 6.033, 10.798], [3.947, 4.444, 11.907], [8.214, 4.44, 9.936], [9.943, 1.676, 7.539], [3.843, 7.154, 12.256], [5.21, 1.019, 7.82], [2.547, 9.521, 12.906], [9.598, 0.451, 24.454], [4.814, 1.464, 17.393], [1.711, 2.901, 15.717], [0.848, 2.845, 22.438], [2.601, 4.262, 22.919], [0.848, 1.599, 24.026], [7.854, 6.844, 24.029], [0.738, 2.149, 14.09], [6.1, 4.263, 22.918], [4.986, 5.389, 18.92], [9.164, 8.994, 18.091], [5.13, 8.204, 16.408], [1.304, 3.148, 18.118], [4.471, 8.277, 20.304], [2.433, 1.67, 19.944], [7.86, 8.093, 22.446], [8.81, 6.053, 13.673], [0.85, 5.372, 22.638], [9.601, 9.508, 22.932], [0.852, 8.094, 22.446], [7.997, 4.718, 19.938], [2.762, 9.467, 20.766], [9.604, 8.14, 24.408], [2.6, 8.142, 24.402], [7.85, 1.597, 24.024], [2.598, 2.894, 24.394], [9.049, 6.09, 16.491], [0.814, 3.395, 20.032], [9.599, 2.893, 24.399], [4.349, 0.124, 22.635], [-0.155, 1.526, 20.0], [9.059, 2.634, 16.152], [3.985, 3.647, 18.548], [6.883, 4.728, 18.261], [1.86, 6.998, 18.014], [2.789, 2.041, 17.208], [4.351, 5.376, 22.631], [9.759, 4.475, 20.938], [6.097, 2.893, 24.39], [8.744, 6.631, 19.918], [2.598, 9.51, 22.928], [5.038, 0.673, 14.268], [2.604, 5.699, 24.447], [7.095, 7.765, 17.36], [7.852, 0.12, 22.64], [9.621, 9.222, 20.771], [3.328, 0.787, 15.369], [0.015, 4.106, 14.159], [2.599, 0.454, 24.45], [3.742, 8.159, 14.716], [0.847, 0.122, 22.641], [4.347, 2.85, 22.435], [6.099, 9.511, 22.927], [5.938, 4.19, 20.609], [6.101, 5.7, 24.446], [5.054, 6.115, 17.034], [7.855, 2.844, 22.438], [7.852, 5.373, 22.635], [7.006, 5.692, 16.525], [4.092, 2.752, 20.366], [4.348, 1.6, 24.02], [4.353, 6.846, 24.025], [9.6, 5.698, 24.451], [9.601, 4.26, 22.923], [6.004, 6.928, 19.894], [0.851, 6.845, 24.03], [6.792, 4.793, 14.79], [6.102, 8.142, 24.399], [5.232, 1.145, 19.996], [4.351, 8.098, 22.443], [6.097, 0.453, 24.448], [0.098, 6.865, 20.669], [5.684, 9.887, 15.758], [5.588, 0.436, 18.496], [8.974, 8.284, 15.949], [1.935, 9.499, 15.683], [7.244, 0.266, 18.48], [7.757, 8.672, 19.478], [0.627, 8.205, 16.816], [0.957, 5.63, 19.408], [1.003, -0.071, 19.801], [9.365, 3.988, 18.602], [8.527, -0.18, 15.794], [5.019, 9.221, 18.481], [6.162, 9.329, 20.817], [6.723, 1.687, 14.732], [-0.031, 4.225, 16.725], [8.35, 1.423, 15.127], [1.862, 0.314, 17.699], [8.528, 8.776, 13.313], [1.46, 5.581, 16.685], [6.889, 7.25, 15.008], [4.569, 2.001, 12.859], [3.49, 6.757, 19.336], [3.154, 8.279, 17.087], [0.991, 8.141, 19.454], [6.854, 8.489, 11.539], [6.426, 6.423, 12.481], [9.289, 1.53, 13.757], [2.584, 4.098, 20.865]]}, "run_times": ["melt and quench of 2 cells with the learned potential PET-MAD, 64 runs (172 atoms): 1,989 to 6,439 s each on 4 vCPUs (AMD EPYC, Intel Xeon).", "r²SCAN relaxation, 128 runs (172 atoms): 423 to 2,079 s each on 16 vCPUs (AMD EPYC, Intel Xeon).", "HSE06 single point, 4 runs (172 atoms): 623 to 1,666 s each on 16 vCPUs (AMD EPYC, Intel Xeon)."]}